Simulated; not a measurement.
{"formula": "Nb3CoB7", "space_group": "Cmcm", "property": "Bader charges", "method": {"name": "r²SCAN, with Bader's analysis of the density", "program": "our DFT code", "known_error": "In our tests on over 100 crystals, our DFT code's and VASP's mean charges of an element differed by 0.01 e in the median, and by about 0.3 e at most, in perchlorates, where our DFT code's match a calculation with all the electrons."}, "notes": ["Sites are numbered by element in the order of the structure's list, and are given only where an element's atoms differ by 0.05 e or more.", "A Bader charge is not an oxidation state: in a salt it's usually smaller, and in an alloy it also counts how the atoms share the space.", "Our own script averages the atoms' charges, and gives any maximum of the density on a bond between two like atoms of a non-metal or metalloid to those atoms.", "Electrons between the atoms, as in an electride, count as an atom's unless the density has a maximum there.", "The remaining notes are on the crystal's structure and ground state.", "r²SCAN puts the magnetic metals Cr, Fe and Co too low in energy beside many of their compounds, so one that has been made can seem unstable, most of all where that element is among its competing phases."], "values": {"mean_charges_e": {"Nb": 1.44, "Co": 0.21, "B": -0.65}, "charges_of_unlike_sites_e": {"Nb1": 1.37, "Nb2": 1.47, "B1": -0.88, "B2": -0.71, "B3": -0.56, "B4": -0.56}, "mean_basin_volumes_Å3": {"Nb": 11.8, "Co": 8.8, "B": 7.9}}, "structure": {"cell": {"a": 3.165, "b": 14.377, "c": 8.751}, "sites": [["Nb", "4c", 0, 0.2471, 0.25], ["Nb", "8f", 0, 0.1067, 0.5544], ["Co", "4c", 0, 0.0491, 0.25], ["B", "4c", 0, 0.4328, 0.25], ["B", "8f", 0, 0.2727, 0.5325], ["B", "8f", 0, 0.3676, 0.651], ["B", "8f", 0, 0.4853, 0.5939]], "relaxed_in": "r²SCAN", "starting_structure": "a calculated one from the Alexandria database"}, "ground_state": {"method": "r²SCAN", "program": "our DFT code", "energy_above_hull_meV_per_atom": 41, "magnetic_order": "none"}, "run_times": {"this_property": ["Our DFT code, r²SCAN single point with Bader charges (22 atoms, 540 k-points): 23 s on 16 vCPUs (AMD EPYC)."]}}